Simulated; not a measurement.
{"formula": "C16H16N6O12", "space_group": "P-1", "property": "orbital make-up of the electronic states", "method": {"name": "r²SCAN+rVV10, with Löwdin's projections of the states", "program": "our DFT code", "known_error": "In our tests on 61 crystals, our DFT code and VASP agreed within 0.05 eV on a centre and 1 point on a share nine times in ten, but another choice of orbitals often changes a share by 10 to 60% of itself, and typically moves a centre by 0.1 eV, or by 0.3 for an early metal's d and 0.7 for a metal's p."}, "notes": ["Our DFT code projects the states on free atoms' orbitals, made orthogonal by Löwdin's method, and our own script averages over energy, so counts and shares are approximate.", "A shell's centre is the mean energy of the middle 80% of its filled states, over all its element's atoms, and its marks are the means around their 10% and 90% points. Its count includes its share of the bonds, so a formally empty shell has one too.", "What a shell has below the lowest energy that is counted, as in the 2s bands of N, O and F, is left out, so its count can be short.", "Energies are from the valence-band top, and states are counted down to −12 eV. A shell may have gaps between its marks, so its centre is a mean and needn't be a level. Weight in a distant band can pull a mark far out, and the centre too.", "The shares of the highest filled and the lowest empty state are means over any states that are degenerate with them. Those within 0.3 eV can differ, since a flatter band nearby can outweigh that state.", "The rest of the states lies in shells that aren't named, such as most elements' outer s, or in no orbital, as between the atoms.", "The remaining notes are on the crystal's structure and ground state.", "In a crystal of molecules, the gap in r²SCAN+rVV10 was typically 35 to 45% narrower than by G₀W₀ in our tests."], "values": {"filled_shells": {"C 2p": {"electrons_per_atom": 2.6, "centre_eV": -4.84, "lower_mark_eV": -8.9, "upper_mark_eV": -1.3}, "H 1s": {"electrons_per_atom": 0.6, "centre_eV": -5.87, "lower_mark_eV": -9.1, "upper_mark_eV": -3.0}, "O 2p": {"electrons_per_atom": 4.5, "centre_eV": -3.05, "lower_mark_eV": -8.0, "upper_mark_eV": -0.4}, "N 2p": {"electrons_per_atom": 2.5, "centre_eV": -7.27, "lower_mark_eV": -8.7, "upper_mark_eV": -4.3}}, "shares_within_0.3_eV_of_the_valence_band_top_percent": {"O 2p": 88, "C 2p": 6, "N 2p": 3, "the rest": 3}, "shares_within_0.3_eV_of_the_conduction_band_bottom_percent": {"O 2p": 41, "C 2p": 34, "N 2p": 23, "the rest": 2}, "shares_of_the_highest_filled_state_percent": {"O 2p": 91, "C 2p": 5, "N 2p": 1, "the rest": 2}, "shares_of_the_lowest_empty_state_percent": {"O 2p": 41, "C 2p": 33, "N 2p": 23, "the rest": 3}}, "structure": {"cell": {"a": 6.453, "b": 7.677, "c": 10.39, "alpha": 94.96, "beta": 107.49, "gamma": 97.6}, "sites": [["C", "2i", 0.0053, 0.4342, 0.0508], ["C", "2i", 0.1305, 0.9739, 0.2823], ["C", "2i", 0.2052, 0.8505, 0.5052], ["C", "2i", 0.217, 0.9974, 0.4364], ["C", "2i", 0.2814, 0.8756, 0.6464], ["C", "2i", 0.3061, 0.1655, 0.5087], ["C", "2i", 0.3722, 0.0402, 0.7219], ["C", "2i", 0.3833, 0.1826, 0.6499], ["H", "2i", 0.0694, 0.5004, 0.1552], ["H", "2i", 0.0788, 0.2392, 0.9312], ["H", "2i", 0.1572, 0.6414, 0.9645], ["H", "2i", 0.1489, 0.2145, 0.1004], ["H", "2i", 0.1377, 0.7195, 0.4489], ["H", "2i", 0.3065, 0.368, 0.0493], ["H", "2i", 0.3133, 0.2801, 0.4552], ["H", "2i", 0.433, 0.0566, 0.8317], ["O", "2i", 0.0949, 0.8174, 0.2243], ["O", "2i", 0.1, 0.1115, 0.2277], ["O", "2i", 0.1434, 0.5874, 0.6594], ["O", "2i", 0.3797, 0.7427, 0.8409], ["O", "2i", 0.4467, 0.5289, 0.3311], ["O", "2i", 0.4973, 0.6243, 0.1507], ["N", "2i", 0.1487, 0.3053, 0.0314], ["N", "2i", 0.2662, 0.7236, 0.7207], ["N", "2i", 0.4865, 0.356, 0.7278]], "relaxed_in": "r²SCAN+rVV10", "starting_structure": "a measured one from the Crystallography Open Database"}, "ground_state": {"method": "r²SCAN+rVV10", "program": "our DFT code", "energy_above_hull_meV_per_atom": 425, "magnetic_order": "none"}, "notes_on_the_results": {"notes": ["The remaining notes are on the crystal's structure and ground state.", "Its volume ends 6% smaller than in the measured structure from which it began. The calculation leaves out thermal and zero-point expansion."]}, "run_times": {"this_property": ["Our DFT code, r²SCAN+rVV10 single point with density of states (50 atoms, 48 k-points, 432-point k-mesh for the density of states): 1.9 min on 16 vCPUs (AMD EPYC)."]}}